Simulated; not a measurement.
{"formula": "AgRuO3", "space_group": "Pmmm", "property": "altermagnetism and spin splitting", "method": {"name": "r²SCAN", "program": "dft", "known_error": "Its classing of a given order agreed with a second analysis for all 137 antiferromagnets in our tests, so it is as sure as the calculated order and structure."}, "notes": ["These values belong to the calculated collinear order, which may well not be the real one, and another order would have others.", "The remaining notes are on the crystal's structure and ground state.", "Without a U, r²SCAN can turn an insulating oxide or halide with moments into a metal.", "r²SCAN can give a metal moments that are too large, or that the real one lacks, and can choose the wrong order."], "caution": "The crystal's structure or ground state is in some doubt; see the notes after the results.", "structure": {"cell": {"a": 3.056, "b": 3.669, "c": 5.344}, "sites": [["Ag", "1a", 0, 0, 0], ["Ru", "1h", 0.5, 0.5, 0.5], ["O", "1d", 0.5, 0, 0.5], ["O", "2r", 0, 0.5, 0.2542]], "relaxed_in": "r²SCAN", "starting_structure": "a calculated one from the Alexandria database"}, "values": {"is_altermagnet": false, "largest_spin_moment_within_a_sphere_μB": 0.76}, "ground_state": {"method": "r²SCAN", "program": "dft", "energy_above_hull_meV_per_atom": 14, "magnetic_order": "antiferromagnetic"}, "notes_on_the_results": {"notes": ["In the calculated order, spins are opposed in all of the Ru–Ru pairs at 3.06 Å and in all at 3.67 Å. The real crystal's pattern can be another.", "It isn't an altermagnet, since a translation takes one spin's atoms to the other's, which makes the two spins' bands the same at every k-point. None of the orders that were searched is one.", "The remaining notes are on the crystal's structure and ground state.", "The crystal lies 14 meV per atom above another structure of this formula, one from our own calculations in space group R-3c.", "The ground state leaves out spin–orbit coupling, which is strong on Ru, and can change or remove the moments, and with them the order and any gap."]}}